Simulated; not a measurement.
{"formula": "Tc3Ir", "space_group": "P6_3/mmc", "property": "orbital make-up of the electronic states", "method": {"name": "r²SCAN, with Löwdin's projections of the states", "program": "our DFT code", "known_error": "In our tests on 61 crystals, our DFT code and VASP agreed within 0.05 eV on a centre and 1 point on a share nine times in ten, but another choice of orbitals often changes a share by 10 to 60% of itself, and typically moves a centre by 0.1 eV, or by 0.3 for an early metal's d and 0.7 for a metal's p."}, "notes": ["Our DFT code projects the states on free atoms' orbitals, made orthogonal by Löwdin's method, and our own script averages over energy, so counts and shares are approximate.", "A shell's centre is the mean energy of the middle 80% of its filled states, over all its element's atoms, and its marks are the means around their 10% and 90% points. Its count includes its share of the bonds, so a formally empty shell has one too.", "Energies are from the Fermi level, and states are counted down to −12 eV. A shell may have gaps between its marks, so its centre is a mean and needn't be a level. Weight in a distant band can pull a mark far out, and the centre too.", "Densities of states are of both spins, and are converged to about 5%, except beside narrow peaks and in dips. Those at the Fermi level are averaged over about 0.1 eV, so beside a steep edge they take in its tail.", "The rest of the states lies in shells that aren't named, such as most elements' outer s, or in no orbital, as between the atoms. Most metals' empty p shells aren't projected on, so their neighbours' counts and shares take in part of that weight.", "These states are calculated without spin–orbit coupling, which would split Ir 5d."], "values": {"filled_shells": {"Tc 4d": {"electrons_per_atom": 6.0, "centre_eV": -2.84, "lower_mark_eV": -5.5, "upper_mark_eV": -0.7}, "Ir 5d": {"electrons_per_atom": 7.8, "centre_eV": -3.48, "lower_mark_eV": -5.6, "upper_mark_eV": -1.0}}, "states_at_the_fermi_level_per_eV_per_atom": 0.94, "mean_states_per_eV_per_atom_in_ranges_from_the_fermi_level": {"−1.5 to 0 eV": 1.12, "−0.3 to 0 eV": 0.88, "0 to 0.3 eV": 0.64, "0 to 1.5 eV": 0.63}, "shares_at_the_fermi_level_percent": {"Tc 4d": 70, "Ir 5d": 20, "the rest": 10}, "states_at_the_fermi_level_per_eV_per_atom_of_its_element": {"Tc 4d": 0.88, "Ir 5d": 0.75}}, "structure": {"cell": {"a": 5.492, "c": 4.332}, "sites": [["Tc", "6h", 0.8387, 0.6774, 0.25], ["Ir", "2c", "1/3", "2/3", 0.25]], "relaxed_in": "r²SCAN", "starting_structure": "a calculated one from the Materials Project"}, "ground_state": {"method": "r²SCAN", "program": "our DFT code", "energy_above_hull_meV_per_atom": 0, "magnetic_order": "none"}, "notes_on_the_results": {"notes": ["Within 1.5 eV of the Fermi level the density of states, per eV and atom and averaged over about 0.1 eV, is highest (1.53) at the lower end of that range. Within 1.5 eV of the Fermi level it is lowest (0.38) at +0.35 eV."]}, "run_times": {"this_property": ["Our DFT code, r²SCAN single point with density of states (8 atoms, 8×8×8 k-mesh, 2,940-point k-mesh for the density of states): 35 s on 4 vCPUs (Intel Xeon)."]}}